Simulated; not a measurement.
{"formula": "Y2TeSe", "space_group": "R3m", "property": "electric field gradients and quadrupole couplings", "method": {"name": "r²SCAN+rVV10", "program": "dft", "known_error": "In our tests on 74 crystals, 83 quadrupole couplings of various elements lay typically 10% from the measured ones, and within 25% four times in five, though small ones can be far off."}, "notes": ["The gradients are for atoms at rest. Vzz is the tensor's principal value of largest size. A site's number counts its element's sites in the structure's order.", "Spin–orbit coupling is left out, which can move the gradients at and beside Te. In our tests it moved some heavy elements' by next to nothing, and Bi's in Bi₂Se₃ by over half."], "caution": "Some of these results are doubtful; see the notes after them.", "structure": {"cell": {"a": 4.091, "c": 21.738}, "sites": [["Y", "3a", 0, 0, 0], ["Y", "3a", 0, 0, 0.1876], ["Te", "3a", 0, 0, 0.4261], ["Se", "3a", 0, 0, 0.5963]], "relaxed_in": "r²SCAN+rVV10", "starting_structure": "a calculated one from the Alexandria database"}, "values": {"sites": {"Y1": {"Vzz_1e21_V_per_m2": -0.66, "asymmetry": 0.0}, "Y2": {"Vzz_1e21_V_per_m2": 0.19, "asymmetry": 0.0}, "Te": {"Vzz_1e21_V_per_m2": 4.66, "asymmetry": 0.0}, "Se": {"Vzz_1e21_V_per_m2": -2.04, "asymmetry": 0.0, "Vzz_axis": "along c"}}}, "ground_state": {"method": "r²SCAN+rVV10", "program": "dft", "energy_above_hull_meV_per_atom": 15, "magnetic_order": "none"}, "notes_on_the_results": {"notes": ["By Löwdin's projections, Se's p orbital along the axis of Vzz holds 1.54 electrons, and the two across it 1.53 each on average. These counts move charge from anions to cations, so they compare only between sites with like neighbours, and to about 0.03 electron. In our tests an imbalance of under 0.2 electron followed the gradient poorly.", "At Y1, Y2 and Te, a coarser mesh of k-points may change the gradient by up to a quarter, or by 0.04 × 10²¹ V/m² where it is small.", "The remaining notes are on the crystal's structure and ground state.", "The crystal lies 15 meV per atom above another structure of this formula, one built by analogy with a form of Y₂CTe, in space group P6_3/mmc."]}, "run_times": {"this_property": ["r²SCAN+rVV10 single point with electric field gradients, 2 runs (4 atoms): 13 s (4,000 k-points) and 32 s (10,800 k-points) on 16 vCPUs (AMD EPYC).", "r²SCAN+rVV10 single point (4 atoms, 2,048 k-points): 34 s on 4 vCPUs (AMD EPYC).", "Together these used 14 vCPU-minutes."]}}